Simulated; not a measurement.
{"formula": "Cd5TeSe4", "space_group": "P3m1", "property": "electric field gradients and quadrupole couplings", "method": {"name": "r²SCAN+rVV10", "program": "dft", "known_error": "In our tests on 74 crystals, 83 quadrupole couplings of various elements lay typically 10% from the measured ones, and within 25% four times in five, though small ones can be far off."}, "notes": ["The gradients are for atoms at rest. Vzz is the tensor's principal value of largest size. A site's number counts its element's sites in the structure's order.", "Spin–orbit coupling is left out, which can move the gradients at and beside Te. In our tests it moved some heavy elements' by next to nothing, and Bi's in Bi₂Se₃ by over half.", "The remaining notes are on the crystal's structure and ground state.", "The ground state's band edges weren't searched for again with spin–orbit coupling, so its gap with that may be too wide. The ground state's two gaps alone don't show whether spin–orbit coupling has inverted the bands.", "With spin–orbit coupling a gap in r²SCAN+rVV10 is usually too narrow, unless the bands are inverted, so it needn't be nearer the real one than the gap without."], "caution": "The crystal's structure or ground state is in some doubt; see the notes after the results.", "values": {"sites": {"Cd1": {"Vzz_1e21_V_per_m2": 1.36, "asymmetry": 0.0, "Vzz_axis": "along c (towards a neighbouring Te)"}, "Cd2": {"Vzz_1e21_V_per_m2": -0.023, "asymmetry": 0.0, "Vzz_axis": "along c (towards a neighbouring Se)"}, "Cd3": {"Vzz_1e21_V_per_m2": -0.021, "asymmetry": 0.0, "Vzz_axis": "along c (towards a neighbouring Se)"}, "Cd4": {"Vzz_1e21_V_per_m2": -0.044, "asymmetry": 0.0, "Vzz_axis": "along c (towards a neighbouring Se)"}, "Cd5": {"Vzz_1e21_V_per_m2": 1.31, "asymmetry": 0.0, "Vzz_axis": "along c (towards a neighbouring Te)"}, "Cd6": {"Vzz_1e21_V_per_m2": -0.032, "asymmetry": 0.0, "Vzz_axis": "along c (towards a neighbouring Se)"}, "Cd7": {"Vzz_1e21_V_per_m2": -0.028, "asymmetry": 0.0, "Vzz_axis": "along c (towards a neighbouring Se)"}, "Cd8": {"Vzz_1e21_V_per_m2": -0.023, "asymmetry": 0.0, "Vzz_axis": "along c (towards a neighbouring Se)"}, "Cd9": {"Vzz_1e21_V_per_m2": -0.46, "asymmetry": 0.0, "Vzz_axis": "along c (towards a neighbouring Se)"}, "Cd10": {"Vzz_1e21_V_per_m2": -0.46, "asymmetry": 0.0, "Vzz_axis": "along c (towards a neighbouring Se)"}, "Te1": {"Vzz_1e21_V_per_m2": 10.6, "asymmetry": 0.0}, "Te2": {"Vzz_1e21_V_per_m2": 10.5, "asymmetry": 0.0}, "Se1": {"Vzz_1e21_V_per_m2": -1.27, "asymmetry": 0.0}, "Se2": {"Vzz_1e21_V_per_m2": -1.22, "asymmetry": 0.0}, "Se3": {"Vzz_1e21_V_per_m2": -1.22, "asymmetry": 0.0}, "Se4": {"Vzz_1e21_V_per_m2": -1.48, "asymmetry": 0.0}, "Se5": {"Vzz_1e21_V_per_m2": -1.24, "asymmetry": 0.0}, "Se6": {"Vzz_1e21_V_per_m2": -1.21, "asymmetry": 0.0}, "Se7": {"Vzz_1e21_V_per_m2": -0.86, "asymmetry": 0.0}, "Se8": {"Vzz_1e21_V_per_m2": -1.09, "asymmetry": 0.0}}}, "structure": {"cell": {"a": 4.374, "c": 35.711}, "sites": [["Cd", "1a", 0, 0, 0], ["Cd", "1a", 0, 0, 0.1949], ["Cd", "1a", 0, 0, 0.3898], ["Cd", "1a", 0, 0, 0.5847], ["Cd", "1a", 0, 0, 0.7922], ["Cd", "1b", "1/3", "2/3", 0.0975], ["Cd", "1b", "1/3", "2/3", 0.2923], ["Cd", "1b", "1/3", "2/3", 0.4872], ["Cd", "1b", "1/3", "2/3", 0.6817], ["Cd", "1b", "1/3", "2/3", 0.8895], ["Te", "1a", 0, 0, 0.7133], ["Te", "1a", 0, 0, 0.921], ["Se", "1a", 0, 0, 0.1207], ["Se", "1a", 0, 0, 0.3155], ["Se", "1a", 0, 0, 0.5104], ["Se", "1b", "1/3", "2/3", 0.0233], ["Se", "1b", "1/3", "2/3", 0.2181], ["Se", "1b", "1/3", "2/3", 0.413], ["Se", "1b", "1/3", "2/3", 0.6078], ["Se", "1b", "1/3", "2/3", 0.8156]], "relaxed_in": "r²SCAN+rVV10", "starting_structure": "a calculated one from the Alexandria database"}, "ground_state": {"method": "r²SCAN+rVV10", "program": "dft", "energy_above_hull_meV_per_atom": 12, "magnetic_order": "none"}, "notes_on_the_results": {"notes": ["The remaining notes are on the crystal's structure and ground state.", "In r²SCAN+rVV10, a gap as narrow as this crystal's is often half the real one, or less."]}, "run_times": {"this_property": ["r²SCAN+rVV10 single point with electric field gradients (20 atoms, 144 k-points): 33 s on 16 vCPUs (AMD EPYC)."]}}